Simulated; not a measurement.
{"formula": "NiOBr", "space_group": "P4/nmm", "property": "relaxed structure and formation energy", "method": {"name": "r²SCAN+U+rVV10 (U = 2.4 eV on Ni)", "program": "dft", "known_error": "On oxides and halides with a U in our tests, it missed measured formation enthalpies by 0.03 eV per atom and volumes by 2% on average. Its competing phases and elements may have used any of our builds. Put on one zero, their energies agreed within 0.13 meV per atom in nine of ten, but about one magnetic run in fifty ended in another state."}, "notes": ["A learned potential took the relaxation's first steps, and DFT finished it. No distortion of lower symmetry was looked for, except any that an order of spins or orbitals brings, so the crystal may be unstable against one.", "The hull is built from a list of measured and predicted phases of these elements, in the same method. Most of those were relaxed by a learned potential and then loosely by DFT, which in a few left the potential's cell as it was.", "The energies of the metals with a U, and of O₂, F₂ and Cl₂, each have a shift that is fitted to measured formation enthalpies.", "The states at the Fermi level are averaged over about 0.1 eV.", "The formation energy is relative to Ni's fitted energy, O₂'s fitted energy and solid Br₂.", "r²SCAN+U+rVV10 can choose the wrong magnetic order, or give one to a crystal that really has none."], "caution": "Some of these results are doubtful; see the notes after them.", "values": {"formation_energy_eV_per_atom": -0.656, "energy_above_hull_meV_per_atom": 165, "band_gap_eV": 0.0, "states_at_fermi_level_per_eV_per_atom": 0.31, "unenhanced_sommerfeld_coefficient_mJ_per_K2_per_mol_of_atoms": 0.73, "density_g_per_cm3": 5.72, "volume_Å3_per_atom": 14.97, "magnetic_order": "antiferromagnetic", "kind_of_order_is_decided_in_this_method": false, "net_moment_μB_per_formula_unit": 0.0, "dimensions_of_bonding": 2, "is_polar": false, "nearest_neighbours_Å": {"Ni–O": 2.04, "Ni–Br": 2.64}, "neighbours": {"Ni": "5 O (4 at 2.04 and 1 at 2.06 Å) and 1 Br at 2.64 Å [NiO₅Br octahedron, angles 87 to 93°]", "O": "5 Ni (4 at 2.04 and 1 at 2.06 Å)", "Br": "1 Ni at 2.64 Å and 4 Br at 2.88 Å"}, "shortest_distances_of_other_pairs_Å": {"Ni–Ni": 2.88}, "lowest_mixture_of_other_formulas": [{"formula": "NiO", "space_group": "Fm-3m", "share_of_atoms": 0.667, "formation_energy_eV_per_atom": -1.23, "structure_is_from": "the Materials Project"}, {"formula": "Br2", "share_of_atoms": 0.333}], "energy_above_that_mixture_meV_per_atom": 165}, "structure": {"origin_choice": 2, "cell": {"a": 2.883, "c": 10.805}, "sites": [["Ni", "2c", 0.25, 0.25, 0.1012], ["O", "2c", 0.25, 0.25, 0.9102], ["Br", "2c", 0.25, 0.25, 0.3457]], "relaxed_in": "r²SCAN+U+rVV10 (U = 2.4 eV on Ni)", "before_relaxation": {"source": "a calculated one from the Alexandria database", "space_group": "P2_1/m", "cell": {"a": 2.907, "b": 2.909, "c": 11.394, "beta": 91.2}, "sites": [["Ni", "2e", 0.2413, 0.25, 0.4033], ["O", "2e", 0.2578, 0.25, 0.5877], ["Br", "2e", 0.2231, 0.25, 0.1608]]}}, "notes_on_the_results": {"notes": ["The crystal's relaxation began in space group P2_1/m with 6 atoms in the primitive cell, and ended within 0.03 Å of the higher symmetry of space group P4/nmm.", "Through its 5 O and 1 Br, Ni shares edges with 8 Ni, and corners with 4 Ni (Ni–O–Ni 173°).", "The strongest bonds, judged by their lengths, form layers, and the shortest contact between those is Br–Br at 3.91 Å.", "Another structure of this formula, one from the Materials Project in space group P4/mmm, lies 174 meV per atom above the crystal.", "The magnetic order is undecided, since the lowest states are too close to rank with confidence.", "Occupations of the d shells' natural orbitals, out of 1 for each spin, with U = 2.4 eV on Ni: Ni, majority 1.00 × 3, 0.99, 0.95 and minority 1.00 × 3, 0.17, 0.16.", "The electrons with a U may settle in several states, and this is the lowest that a search found in this cell.", "The crystal comes out as a metal with its U, which suits insulators: a U favours moments, and an order of charges or orbitals that would open a gap can be missed."]}, "run_times": {"relaxation_and_ground_state": ["The learned potential PET-OMat, first guess at the structure, which DFT may not use (6 atoms): 10 s on 4 vCPUs (AMD EPYC).", "r²SCAN+U+rVV10 single point, 12 runs: from 5 s (12 atoms, 40 k-points, spin-polarised, light settings) to 27 s (6 atoms, 216 k-points, spin-polarised, light settings) on 4 vCPUs, summing to 3.0 min.", "r²SCAN+U+rVV10 single point, 7 runs (spin-polarised, light settings): from 5 s (12 atoms, 100 k-points) to 12 s (24 atoms, 60 k-points) on 16 vCPUs, summing to 60 s.", "r²SCAN+U+rVV10 search for the lowest filling of the orbitals, 2 runs (spin-polarised, light settings): 20 s (12 atoms, 25 k-points) and 62 s (6 atoms, 30 k-points) on 4 vCPUs (Intel Xeon).", "r²SCAN+U+rVV10 relaxation, 7 runs (spin-polarised): from 13 s (6 atoms, 392 k-points, 10 steps) to 1.7 min (24 atoms, 288 k-points, 5 steps) on 16 vCPUs, summing to 5.1 min.", "r²SCAN+U+rVV10 single point with band energies (12 atoms, 576 k-points, bands at 339 k-points, spin-polarised): 26 s on 16 vCPUs (AMD EPYC).", "Together these used 2.1 vCPU-hours."]}}